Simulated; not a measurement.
{"formula": "EuAgAs", "space_group": "P6_3/mmc", "property": "orbital make-up of the electronic states", "method": {"name": "r²SCAN, with Löwdin's projections of the states", "program": "our DFT code", "known_error": "In our tests on 61 crystals, our DFT code and VASP agreed within 0.05 eV on a centre and 1 point on a share nine times in ten, but another choice of orbitals often changes a share by 10 to 60% of itself, and typically moves a centre by 0.1 eV, or by 0.3 for an early metal's d and 0.7 for a metal's p."}, "notes": ["Our DFT code projects the states on free atoms' orbitals, made orthogonal by Löwdin's method, and our own script averages over energy, so counts and shares are approximate.", "A shell's centre is the mean energy of the middle 80% of its filled states, over all its element's atoms, and its marks are the means around their 10% and 90% points. Its count includes its share of the bonds, so a formally empty shell has one too.", "Energies are from the Fermi level, and states are counted down to −12 eV, or −17 for Eu 5d, As 4s and As 4p. A shell may have gaps between its marks, so its centre is a mean and needn't be a level. Weight in a distant band can pull a mark far out, and the centre too.", "Densities of states are of both spins, and are converged to about 5%, except beside narrow peaks and in dips. Those at the Fermi level are averaged over about 0.1 eV, so beside a steep edge they take in its tail.", "The rest of the states lies in shells that aren't named, such as most elements' outer s, or in no orbital, as between the atoms. Most metals' empty p shells aren't projected on, so their neighbours' counts and shares take in part of that weight.", "The d shell of Eu is wide enough to take in part of the neighbours' states, so its weight in the filled states and at the Fermi level can be too high.", "These states are calculated without spin–orbit coupling, which would split Eu 4f.", "The remaining notes are on the crystal's structure and ground state.", "r²SCAN can make the volume of a compound of divalent Eu 5% too small.", "r²SCAN can choose the wrong magnetic order in a metal."], "caution": "The crystal's structure or ground state is in some doubt; see the notes after the results.", "structure": {"cell": {"a": 4.515, "c": 8.039}, "sites": [["Eu", "2a", 0, 0, 0], ["Ag", "2c", "1/3", "2/3", 0.25], ["As", "2d", "1/3", "2/3", 0.75]], "relaxed_in": "r²SCAN", "starting_structure": "a measured one from the Crystallography Open Database"}, "values": {"filled_shells": {"Eu 5d": {"electrons_per_atom": 1.5, "centre_eV": null, "lower_mark_eV": null, "upper_mark_eV": -1.3}, "Eu 4f": {"electrons_per_atom": 6.9, "centre_eV": -0.36, "lower_mark_eV": -0.4, "upper_mark_eV": -0.3}, "Ag 4d": {"electrons_per_atom": 9.8, "centre_eV": -5.72, "lower_mark_eV": -6.3, "upper_mark_eV": -4.5}, "As 4s": {"electrons_per_atom": 1.5, "centre_eV": -11.51, "lower_mark_eV": -11.8, "upper_mark_eV": -8.3}, "As 4p": {"electrons_per_atom": 4.0, "centre_eV": -3.12, "lower_mark_eV": -6.1, "upper_mark_eV": -1.7}}, "states_at_the_fermi_level_per_eV_per_atom": 0.1, "mean_states_per_eV_per_atom_in_ranges_from_the_fermi_level": {"−1.5 to 0 eV": 1.62, "−0.3 to 0 eV": 1.47, "0 to 0.3 eV": 0.12, "0 to 1.5 eV": 0.43}, "shares_at_the_fermi_level_percent": {"Eu 4f": 50, "Eu 5d": 28, "As 4p": 11, "Ag 4d": 4, "As 4s": 1, "the rest": 6}, "states_at_the_fermi_level_per_eV_per_atom_of_its_element": {"Eu 5d": 0.089, "Eu 4f": 0.16, "Ag 4d": 0.011, "As 4s": 0.004, "As 4p": 0.035}}, "ground_state": {"method": "r²SCAN", "program": "our DFT code", "energy_above_hull_meV_per_atom": 0, "magnetic_order": "ferromagnetic"}, "notes_on_the_results": {"notes": ["Part of Eu 5d lies far down, among the s bands, which pull its lower mark down to −10.5 eV, and can pull its centre too, which comes out at −3.91 eV, so neither is given as a value.", "Within 1.5 eV of the Fermi level the density of states, per eV and atom and averaged over about 0.1 eV, is highest (10.27) at −0.35 eV. It stays above half of that from −0.47 to −0.28 eV. Within 1.5 eV of the Fermi level it is lowest (0.023) at −0.70 eV.", "The remaining notes are on the crystal's structure and ground state.", "r²SCAN puts europium's filled 4f states too high, which often closes a gap, and then makes its magnetic order unreliable. In that functional the crystal's electrons nearly fill whole bands, so the real one may well be a semiconductor."]}, "run_times": {"this_property": ["Our DFT code, r²SCAN single point with density of states (6 atoms, 405 k-points, 2,312-point k-mesh for the density of states, spin-polarised): 23 s on 16 vCPUs (AMD EPYC)."]}}